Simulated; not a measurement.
{"formula": "Rb2(N3)I", "space_group": "P4/mbm", "property": "refractive index and optical absorption", "method": {"name": "r²SCAN with spin–orbit coupling, by independent particles, with the shift that would give HSE06's gap without the coupling, and without excitons, local fields or phonons", "program": "dft", "known_error": "In our tests it missed 15 measured gaps of compounds of Tl, Pb or Bi by 0.4 eV on average, mostly too low, and eight refractive indices were 4% too high."}, "notes": ["Each transition is smeared by 0.1 eV, which limits how well an onset is placed.", "Local fields, which are strong in a molecule or a molecular ion, would lower the index most along its bonds, and can halve the birefringence.", "The onsets rest on HSE06's gap, which is too narrow in such halides, and leave out excitons, which lower a real edge and so take back part of that error. In our tests on five, that gap lay from 1.5 eV under the measured edge of absorption to 0.3 above it.", "The remaining notes are on the crystal's structure and ground state.", "r²SCAN makes azides too stable beside N₂. So an azide can seem stable though the real one would release energy by giving off N₂.", "The gap in r²SCAN+rVV10 is typically 20 to 30% too narrow, by our tests.", "With spin–orbit coupling a gap in r²SCAN+rVV10 is usually too narrow, so it needn't be nearer the real one than the gap without."], "structure": {"cell": {"a": 6.218, "c": 7.924}, "sites": [["Rb", "4e", 0, 0, 0.2631], ["N", "2c", 0, 0.5, 0.5], ["N", "4h", 0.1339, 0.6339, 0.5], ["I", "2d", 0, 0.5, 0]], "relaxed_in": "r²SCAN+rVV10", "starting_structure": "a calculated one from the Materials Project"}, "values": {"refractive_index_at_long_wavelengths": 1.77, "electronic_permittivity": 3.13, "refractive_index_at_589_nm": 1.81, "refractive_index_at_589_nm_by_polarisation": {"across c": 1.88, "along c": 1.66}, "birefringence_at_long_wavelengths": 0.19, "birefringence_at_589_nm": 0.212, "abbe_number": 29, "onset_of_direct_absorption_at_1_per_μm_eV": 5.34, "onset_above_band_gap_eV": 0.19, "onset_of_direct_absorption_at_10_per_μm_eV": 5.81, "direct_absorption_at_589_nm_per_μm": 0, "efficiency_of_an_ideal_solar_cell_0.5_μm_thick_by_direct_absorption_percent": 0.0}, "ground_state": {"method": "r²SCAN+rVV10", "program": "dft", "energy_above_hull_meV_per_atom": 0, "magnetic_order": "none"}, "notes_on_the_results": {"notes": ["Every transition is moved up by 0.66 eV, which without the coupling would make the least direct gap 5.45 eV, as in HSE06. The coupling narrows r²SCAN's least direct gap by 0.17 eV, to 4.62 eV, which the shift makes 5.28 eV. It narrows r²SCAN's band gap by 0.17 eV, and the same change turns the 5.32 eV in HSE06 into 5.15 eV.", "Some polarisation reaches 1 per μm at 5.31 eV, and at 5.76 eV all of them do, a spread of 0.44 eV. By axis, it is first reached at 5.31 eV across c and 5.76 eV along c.", "Up to 12 eV, the mean ε₂, smoothed, has a peak of 8.4 at 6.5 eV.", "Without the coupling, by the same functional and shift, absorption would reach 1 per μm at 5.61 eV, which is 0.29 eV above its band gap of 5.32 eV; the spread between polarisations would be 0.56 eV; the index at 589 nm would be 1.81; the Abbe number would be 29.2; a film's efficiency would be 0.0%."]}, "run_times": {"this_property": ["r²SCAN single point, 2 runs (12 atoms): 7 s (36 k-points) and 10 s (150 k-points) on 4 vCPUs (AMD EPYC).", "r²SCAN single point with band energies, 2 runs (12 atoms, 36 k-points): 10 s (bands at 21 k-points) and 13 s (bands at 43 k-points) on 4 vCPUs (AMD EPYC).", "HSE06 single point with band energies (12 atoms, 3×3×3 k-mesh, bands at 6 k-points): 18 s on 16 vCPUs (AMD EPYC).", "r²SCAN+SOC single point with band energies (12 atoms, 36 k-points, with a search for the band edges over many further k-points): 10 s on 16 vCPUs (AMD EPYC).", "r²SCAN+SOC single point with independent-particle optics (12 atoms, 64 k-points, 4,096-point k-mesh for the optics, 112 empty bands): 1.8 h on 16 vCPUs (AMD EPYC).", "r²SCAN single point with independent-particle optics (12 atoms, 64 k-points, 4,096-point k-mesh for the optics, 56 empty bands): 2.2 min on 16 vCPUs (AMD EPYC).", "r²SCAN single point with independent-particle optics (12 atoms, 64 k-points, 56 empty bands): 89 s on 4 vCPUs (AMD EPYC).", "Together these used 30 vCPU-hours."]}}